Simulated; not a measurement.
{"formula": "ThV2Al20", "space_group": "Fd-3m", "property": "optical response and colour of a metal", "method": {"name": "r²SCAN", "program": "dft", "known_error": "In our tests on 21 metals, its reflectance near 633 nm missed the measured one by 4 percentage points in the median, but by 19 to 28 in copper, TiN and AuAl₂, and in an earlier test by 38 in VN."}, "notes": ["The spectrum is that of independent particles, without local fields or spin–orbit coupling. The free electrons' damping isn't calculated, but taken as 0.1 eV. The transitions between bands are smeared by 0.1 eV, and their lifetimes, which would smooth peaks and dips, are left out.", "A reflectance is a flat surface's at normal incidence, and the colour is that of its mirror reflection in daylight. They and ε are means over polarisations. The film is free-standing and has that mean ε, and the sunlight is AM1.5G. The sphere is far smaller than the wavelength, and a value for a range is a mean over photon energy. The dip is the lowest clear local minimum from 390 to 750 nm, and its place is only rough.", "The lowest plasmon is taken as the first energy at which ε₁ rises through zero with an ε₂ under 2, or under 5 if that zero is sharp. The strongest peak of energy loss can lie far higher. Over 8 eV ε₁ often grazes zero, so the plasmon can be many eV wide, and another zero could have counted. Its energy hasn't been tested against measurement."], "structure": {"origin_choice": 2, "cell": {"a": 14.463}, "sites": [["Th", "8a", 0.125, 0.125, 0.125], ["V", "16d", 0.5, 0.5, 0.5], ["Al", "16c", 0, 0, 0], ["Al", "48f", 0.4879, 0.125, 0.125], ["Al", "96g", 0.0585, 0.0585, 0.3262]], "relaxed_in": "r²SCAN", "starting_structure": "a calculated one from the Materials Project"}, "values": {"unscreened_plasma_energy_of_free_electrons_eV": 2.96, "lowest_plasmon_eV": 16.31, "interband_onset_eV": null, "reflectance_percent": {"450 nm": 60, "550 nm": 69, "633 nm": 70, "650 nm": 72}, "permittivity_at_633_nm": {"ε1": -15, "ε2": 25}, "dip_in_reflectance": {"wavelength_nm": 430, "reflectance_percent": 60}, "interband_ε2": {"0.5 eV": 151, "0.75 eV": 131, "1 eV": 92, "1.25 eV": 65, "1.5 eV": 45, "2 eV": 25, "3 eV": 20, "5 eV": 9.0}, "plasmonic_quality_−ε1/ε2_at_633_nm": 0.6, "colour_CIELAB": {"L*": 86, "a*": -1, "b*": 6, "C*": 6}, "sunlight_absorbed_by_an_opaque_piece_percent": 27, "daylight_through_a_10_nm_film_percent": 16, "absorption_of_a_small_sphere_in_water_um2_per_um3": {"400 to 700 nm": 11, "700 to 1350 nm": 2.2}, "mean_interband_ε2_from_800_to_2500_nm": 92}, "ground_state": {"method": "r²SCAN", "program": "dft", "energy_above_hull_meV_per_atom": 0, "magnetic_order": "none"}, "notes_on_the_results": {"notes": ["The mean ε₁ first rises through zero at 0.68 eV, but with an ε₂ of 132 that is too damped to count as a plasmon. The lowest zero that is sharp, or has little loss, is the plasmon at 16.31 eV.", "The mean ε₂ of the transitions between bands is already over 1 at 0.3 eV, the lowest energy that is looked at, so no onset is given. A clear window, in which it stays under 1 just above the plasmon, is looked for only where the plasmon lies under 5 eV.", "The absorption of a small sphere of it in water has no strong, clear peak between 0.5 and 5 eV, but rises to 45 μm² per μm³ by 5 eV. The sphere's plasmon needs ε₁ near −3.5 and a small ε₂."]}, "run_times": {"this_property": ["r²SCAN single point with independent-particle optics (46 atoms, 5×5×5 k-mesh, 268 empty bands): 25 min on 16 vCPUs (Intel Xeon)."]}}